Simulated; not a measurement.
{"property": "core-level binding energies and their shifts (XPS)", "surface": "bare Mo(110)", "species": "Cr(CO)6 (hexacarbonylchromium), adsorbed whole. 3 of its C are each bonded to 3 Mo of the surface; 1 of its O is bonded to 1 Mo of the surface; 2 of its O are each bonded to 2 Mo of the surface.", "structure_from": "r²SCAN+rVV10 in our DFT code relaxed it, after a search with a learned potential. It's the lowest structure found in which the adsorbate stays whole, and its reactions, which may lead lower, weren't searched for. In that functional it lies at -4.93 eV from the clean slab and the free adsorbate.", "series": ["Core levels after adsorption of the metal carbonyls on bare Mo(110), changing the metal", "Core levels after adsorption of Cr(CO)6 on the close-packed faces of bare metals, changing the metal", "Core levels after adsorption of Cr(CO)6 on the metals, nitrides and oxides that meet in selective deposition, changing the surface"], "slab": "The slab was cut from the bulk crystal, with 4 atomic layers. The lowest 2 are held at the bulk's places. Here its cell has 64 Mo, Cr, 6 C and 6 O in all, on 1.12 nm², which makes 0.89 of the added species per nm².", "definition": "A binding energy is the energy that takes one electron out of that atom's core shell, with the other electrons relaxed and the nuclei held, as in the main line of an X-ray photoelectron spectrum (XPS). It counts from the Fermi level. For a shift from a gas, the clean face's work function is added. A shift is this line less the other, so that a positive one is a higher binding energy. Its initial-state part is the change in the depth of the shell's Kohn–Sham level without a hole, and its final-state part is the rest, which is negative where the hole is better screened. Satellites, multiplets and vibrations are left out.", "method": "Plane-wave PAW DFT in VASP 6.6.1, in r²SCAN, RPBE and PBEsol, all on that one structure, with a cutoff of 450 eV, real-space projectors, Gaussian smearing of 0.15 eV, a Γ-centred 3×3 mesh, and the Coulomb kernel cut off across the vacuum. The PAW files are Mo_sv, Cr_sv, C and O. Each energy is the difference of two self-consistent total energies, with and without the hole (ΔSCF). The hole is spherical and has no spin, and the rest of the core is frozen. The runs have no spin. The electron goes to the Fermi level. Our own classical correction, for a charge and its mirror image with the calculated dipole, takes out the repulsion of the hole's periodic images. Charges are Bader's, from critic2, and count the hole's own. They're only a rough guide to a shift, since a hole makes its atom's basin swell, and the border between two atoms of one element moves easily. So a species' gain of Bader electrons overstates what the hole draws from the slab, most of all where its atom is bonded to the surface. A bond here is a distance within about 0.4 Å of the sum of two covalent radii.", "scale": "The calculation gives only differences, so each functional is made to match one measured line of each element, which no shift depends on: Cr 2p3/2 at 574.26 eV from the Fermi level in chromium (as given by NIST Technical Note 1289); O 1s at 539.9 eV in H2O gas (as given by Ozaki et al., 2016); C 1s at 290.84 eV in CH4 gas (as given by Wang and Chong, 2025); Mo 3d5/2 at 227.9 eV from the Fermi level in molybdenum (as given by the X-Ray Data Booklet).", "known_errors": "Our lab check was on faces of metals, clean and with atoms or small molecules. r²SCAN missed 19 measured shifts of the substrate's own top atoms by 0.07 eV on average, or 20% of their mean size (RPBE by 0.06 eV and PBEsol by 0.06 eV), and by 0.1 at most, and had the right sign in 15 of the 15 of 0.2 eV or more. It missed 34 binding energies by 0.20 eV on average, or 0.05% (RPBE by 0.26 eV and PBEsol by 0.27 eV), and by 0.7 at most. In a change of those from one species or surface to another it missed by 0.29 eV, or 23% of the changes' mean size. That met our own marks. It had no case like this one, with such a species on this sort of substrate, so these values' errors may be larger. A transition metal's own line in a compound is less sure: r²SCAN missed 6 measured shifts of Ti, Cr, Fe and Co between gases by 0.45 eV on average, or 18% (HSE06 by 0.30 eV). The scale of Cr is set in a metallic crystal, and carries over to other materials less well. On such scales r²SCAN's binding energies of gases were off from measurements by -0.1 to +0.1 eV for Sn, -1.2 to -0.3 eV for Ti, -1.1 to -0.3 eV for Cr, +0.3 to +0.4 eV for Fe and +0.2 to +0.9 eV for Co (at most 0.3%), and no other element was tested. A distance between such a line and another element's has that error too, and shifts between like compounds should be surer. On the molecules by which we chose the PAW files, r²SCAN's shifts differed on average from those of all-electron PySCF, whose whole core relaxes, by 0.07 eV for Cr (1%; 2 molecules; 0.01 eV in the final-state part alone), 0.03 eV for O (2%; 8 molecules; 0.05 eV in the final-state part alone), 0.05 eV for C (1%; 10 molecules; 0.03 eV in the final-state part alone) and 0.17 eV for Mo (3%; 4 molecules; 0.04 eV in the final-state part alone). In tests on Al, Cu or Ru, a line moved by 0.02 eV on average and 0.07 at most with the holes twice as far apart, at the same coverage (6 holes, in PBEsol); by 0.01 eV on average and 0.02 at most with a finer k-mesh (6 holes, in PBEsol); by 0.04 eV on average and 0.14 at most with a cutoff of 600 eV and exact projectors (6 holes, in r²SCAN). At the top of a tall species the holes' distance moved one by 0.11 eV. No thicker slab of a metal was tested. No shift of a surface species from a free molecule was checked against measurements, and such a one also has the error of the face's vacuum level. The lines are for this coverage, and include the field of the species in the other cells. In three PBEsol tests outside metals, a quarter of the coverage moved a line by 0.14 to 0.37 eV, or 14 to 27% of the species' change to the vacuum level. A line also depends on its structure: bonds 0.02 Å shorter moved one molecule's Hf 4f by 0.22 eV.", "substrate": {"about": "Its own lines are of a hole in a supercell of 64 atoms of the bulk crystal, at the slab's calculated lattice. The scales' crystals have lattices of their own, so even a pure metal's line can differ a little from the one that sets its scale.", "binding_energy_eV": {"Mo 3d5/2": {"r²SCAN": 227.9, "RPBE": 227.9, "PBEsol": 227.9}}, "clean_face's_work_function_eV": {"r²SCAN": 4.63, "RPBE": 4.45, "PBEsol": 4.74}, "work_function_with_the_species_in_r²SCAN_eV": 5.0}, "lines": [{"line": "Cr 2p3/2", "atom": "Cr1", "which_is": "Cr in Cr(CO)6, bonded to 6 C", "atoms_like_it_with_itself": 1, "bond_lengths_ang": {"C": [1.89, 1.89, 1.89, 2.02, 2.03, 2.03]}, "height_over_the_clean_face's_outermost_heavy_atom_ang": 2.4, "binding_energy_eV": {"r²SCAN": 574.32, "RPBE": 574.4, "PBEsol": 574.36}, "shifts": [{"from": "free Cr(CO)6's Cr bonded to 6 C", "eV": {"r²SCAN": -2.71, "RPBE": -2.75, "PBEsol": -2.59}, "initial-state_part_in_r²SCAN_eV": -0.01, "final-state_part_in_r²SCAN_eV": -2.7}], "in_r²SCAN": {"bader_charge_without_and_with_the_hole_e": [1.16, 0.9], "species'_gain_of_bader_electrons_with_the_hole": 0.94, "correction_for_the_hole's_images_already_included_eV": 0.0}}, {"line": "O 1s", "atom": "O2", "which_is": "O in Cr(CO)6, bonded to C, and to 2 Mo of the surface", "atoms_like_it_with_itself": 2, "bond_lengths_ang": {"C": [1.35], "surface Mo": [2.13, 2.27]}, "height_over_the_clean_face's_outermost_heavy_atom_ang": 1.7, "binding_energy_eV": {"r²SCAN": 531.28, "RPBE": 531.33, "PBEsol": 531.51}, "shifts": [{"from": "free Cr(CO)6's O bonded to C", "eV": {"r²SCAN": -4.0, "RPBE": -3.9, "PBEsol": -3.65}, "initial-state_part_in_r²SCAN_eV": -0.85, "final-state_part_in_r²SCAN_eV": -3.15}], "in_r²SCAN": {"bader_charge_without_and_with_the_hole_e": [-1.16, -0.77], "species'_gain_of_bader_electrons_with_the_hole": 0.8, "correction_for_the_hole's_images_already_included_eV": 0.0}}, {"line": "C 1s", "atom": "C3", "which_is": "C in Cr(CO)6, bonded to O and Cr, and to 3 Mo of the surface", "atoms_like_it_with_itself": 3, "bond_lengths_ang": {"O": [1.35], "Cr": [2.03], "surface Mo": [2.13, 2.2, 2.3]}, "height_over_the_clean_face's_outermost_heavy_atom_ang": 1.4, "binding_energy_eV": {"r²SCAN": 284.55, "RPBE": 284.64, "PBEsol": 284.86}, "shifts": [{"from": "free Cr(CO)6's C bonded to O and Cr", "eV": {"r²SCAN": -4.37, "RPBE": -4.13, "PBEsol": -3.96}, "initial-state_part_in_r²SCAN_eV": -0.75, "final-state_part_in_r²SCAN_eV": -3.62}], "in_r²SCAN": {"bader_charge_without_and_with_the_hole_e": [-0.17, -0.71], "species'_gain_of_bader_electrons_with_the_hole": 1.06, "range_of_the_like_atoms'_initial-state_shifts_from_this_one_eV": [-0.1, 0.0], "correction_for_the_hole's_images_already_included_eV": 0.0}}, {"line": "O 1s", "atom": "O4", "which_is": "O in Cr(CO)6, bonded to C, and to Mo of the surface", "atoms_like_it_with_itself": 1, "bond_lengths_ang": {"C": [1.28], "surface Mo": [2.12]}, "height_over_the_clean_face's_outermost_heavy_atom_ang": 2.2, "binding_energy_eV": {"r²SCAN": 530.53, "RPBE": 530.58, "PBEsol": 530.72}, "shifts": [{"from": "free Cr(CO)6's O bonded to C", "eV": {"r²SCAN": -4.75, "RPBE": -4.65, "PBEsol": -4.44}, "initial-state_part_in_r²SCAN_eV": -1.44, "final-state_part_in_r²SCAN_eV": -3.31}], "in_r²SCAN": {"bader_charge_without_and_with_the_hole_e": [-1.14, -0.77], "species'_gain_of_bader_electrons_with_the_hole": 0.86, "correction_for_the_hole's_images_already_included_eV": 0.0}}, {"line": "O 1s", "atom": "O5", "which_is": "O in Cr(CO)6, bonded to C", "atoms_like_it_with_itself": 3, "bond_lengths_ang": {"C": [1.14]}, "height_over_the_clean_face's_outermost_heavy_atom_ang": 4.2, "doubt": "The hole draws much of an electron from the slab, although it lies over 4 Å above the surface. That state may be weak in a spectrum, whose main line would then lie higher.", "binding_energy_eV": {"r²SCAN": 532.77, "RPBE": 532.7, "PBEsol": 532.77}, "shifts": [{"from": "free Cr(CO)6's O bonded to C", "eV": {"r²SCAN": -2.51, "RPBE": -2.53, "PBEsol": -2.39}, "initial-state_part_in_r²SCAN_eV": -0.24, "final-state_part_in_r²SCAN_eV": -2.27}], "in_r²SCAN": {"bader_charge_without_and_with_the_hole_e": [-1.14, -0.72], "species'_gain_of_bader_electrons_with_the_hole": 0.86, "range_of_the_like_atoms'_initial-state_shifts_from_this_one_eV": [-0.01, 0.04], "correction_for_the_hole's_images_already_included_eV": -0.03}}, {"line": "C 1s", "atom": "C6", "which_is": "C in Cr(CO)6, bonded to O and Cr", "atoms_like_it_with_itself": 3, "bond_lengths_ang": {"O": [1.14], "Cr": [1.89]}, "height_over_the_clean_face's_outermost_heavy_atom_ang": 3.5, "binding_energy_eV": {"r²SCAN": 286.11, "RPBE": 285.94, "PBEsol": 286.16}, "shifts": [{"from": "free Cr(CO)6's C bonded to O and Cr", "eV": {"r²SCAN": -2.82, "RPBE": -2.84, "PBEsol": -2.67}, "initial-state_part_in_r²SCAN_eV": -0.22, "final-state_part_in_r²SCAN_eV": -2.6}], "in_r²SCAN": {"bader_charge_without_and_with_the_hole_e": [0.96, 0.32], "species'_gain_of_bader_electrons_with_the_hole": 0.93, "correction_for_the_hole's_images_already_included_eV": -0.01}}, {"line": "Mo 3d5/2", "atom": "Mo7", "which_is": "surface Mo bonded to 10 Mo, and to 2 C of the species", "atoms_like_it_with_itself": 1, "bond_lengths_ang": {"Mo": "2.65 to 3.21", "species C": [2.13, 2.14]}, "height_over_the_clean_face's_outermost_heavy_atom_ang": -0.1, "binding_energy_eV": {"r²SCAN": 227.46, "RPBE": 227.48, "PBEsol": 227.47}, "shifts": [{"from": "the substrate's own line", "eV": {"r²SCAN": -0.43, "RPBE": -0.41, "PBEsol": -0.43}, "initial-state_part_in_r²SCAN_eV": -0.41, "final-state_part_in_r²SCAN_eV": -0.02}], "in_r²SCAN": {"bader_charge_without_and_with_the_hole_e": [0.35, -0.13], "correction_for_the_hole's_images_already_included_eV": 0.0}}, {"line": "Mo 3d5/2", "atom": "Mo8", "which_is": "surface Mo bonded to 10 Mo, and to 2 C of the species", "atoms_like_it_with_itself": 2, "bond_lengths_ang": {"Mo": "2.71 to 3.23", "species C": [2.29, 2.29]}, "height_over_the_clean_face's_outermost_heavy_atom_ang": 0.2, "binding_energy_eV": {"r²SCAN": 227.89, "RPBE": 227.87, "PBEsol": 227.88}, "shifts": [{"from": "the substrate's own line", "eV": {"r²SCAN": 0.0, "RPBE": -0.03, "PBEsol": -0.02}, "initial-state_part_in_r²SCAN_eV": 0.17, "final-state_part_in_r²SCAN_eV": -0.17}], "in_r²SCAN": {"bader_charge_without_and_with_the_hole_e": [0.44, -0.01], "correction_for_the_hole's_images_already_included_eV": 0.0}}, {"line": "Mo 3d5/2", "atom": "Mo9", "which_is": "surface Mo bonded to 10 Mo, and to O and C of the species", "atoms_like_it_with_itself": 3, "bond_lengths_ang": {"Mo": "2.65 to 3.21", "species O": [2.13], "species C": [2.21]}, "height_over_the_clean_face's_outermost_heavy_atom_ang": 0.0, "binding_energy_eV": {"r²SCAN": 227.86, "RPBE": 227.85, "PBEsol": 227.85}, "shifts": [{"from": "the substrate's own line", "eV": {"r²SCAN": -0.03, "RPBE": -0.05, "PBEsol": -0.05}, "initial-state_part_in_r²SCAN_eV": 0.05, "final-state_part_in_r²SCAN_eV": -0.08}], "in_r²SCAN": {"bader_charge_without_and_with_the_hole_e": [0.33, -0.12], "correction_for_the_hole's_images_already_included_eV": 0.0}}, {"line": "Mo 3d5/2", "atom": "Mo10", "which_is": "surface Mo bonded to 10 Mo, and to O of the species", "atoms_like_it_with_itself": 2, "bond_lengths_ang": {"Mo": "2.65 to 3.25", "species O": [2.27]}, "height_over_the_clean_face's_outermost_heavy_atom_ang": 0.1, "binding_energy_eV": {"r²SCAN": 227.85, "RPBE": 227.83, "PBEsol": 227.85}, "shifts": [{"from": "the substrate's own line", "eV": {"r²SCAN": -0.04, "RPBE": -0.07, "PBEsol": -0.05}, "initial-state_part_in_r²SCAN_eV": 0.09, "final-state_part_in_r²SCAN_eV": -0.13}], "in_r²SCAN": {"bader_charge_without_and_with_the_hole_e": [0.22, -0.2], "correction_for_the_hole's_images_already_included_eV": 0.0}}], "agreement_of_the_functionals": {"shifts_whose_sign_they_agree_on": 7, "shifts_whose_sign_they_disagree_on": 0, "other_shifts_within_0.1_eV_of_zero_in_one_or_more": 3, "their_mean_span": "0.16 eV, or 7% of the shifts' mean size"}, "clean_face's_top_atoms'_binding_energies_in_r²SCAN_eV": ["Mo bonded to 10 Mo, 0.0 Å deep: 227.71", "Mo bonded to 14 Mo, 2.1 Å deep: 228.03"], "structure": {"about": "In Å, with z along the outward normal. The atoms with lines are numbered, and the rest of the species and the slab's nearest atoms follow.", "cell_ang": [[10.891, 0.0, 0.0], [-3.63, 10.268, 0.0], [0.0, 0.0, 21.0]], "atoms": ["Cr1 0.00 0.00 0.00", "O2 2.94 0.74 -0.62", "C3 1.65 0.68 -0.97", "O4 -2.49 1.75 -0.21", "O5 -2.10 -1.14 1.87", "C6 -1.31 -0.71 1.16", "Mo7 1.03 -0.73 -2.44", "Mo8 -1.75 -0.71 -2.15", "Mo9 -0.93 -3.28 -2.37", "Mo10 3.73 -0.65 -2.23", "C -0.11 -1.78 -0.97", "O 0.27 -3.03 -0.62", "C 1.29 -0.90 1.04", "O 2.07 -1.45 1.67", "C 0.25 1.50 1.12", "O 0.41 2.41 1.79", "C -1.54 1.08 -0.73", "Mo -2.76 1.94 -2.30", "Mo 2.78 1.96 -2.37", "Mo 1.85 -3.30 -2.23", "Mo 0.07 1.88 -2.16", "Mo 0.00 -1.99 -4.53", "Mo 1.87 0.65 -4.53", "Mo 4.49 -3.18 -2.33", "Mo -3.57 -3.22 -2.37", "Mo -1.80 -4.55 -4.53", "Mo 6.41 -0.67 -2.37", "Mo 4.58 0.62 -4.48", "Mo 0.03 -5.82 -2.38", "Mo 2.77 -1.97 -4.48", "Mo -0.87 0.60 -4.44", "Mo -2.69 -1.98 -4.51", "Mo 0.93 -4.53 -4.48", "Mo -2.69 -5.80 -2.41", "Mo 5.50 1.90 -2.38", "Mo 5.47 -1.95 -4.48", "Mo -3.57 0.58 -4.49"]}, "run_times": ["the ground state of a slab in VASP, in PBEsol and then RPBE and then r²SCAN (77 atoms): 3,357 s on 16 vCPUs (AMD EPYC).", "a core hole of a slab in VASP, in PBEsol and then RPBE and then r²SCAN, 10 runs (77 atoms): 3,326 to 5,735 s each on 16 vCPUs (AMD EPYC, Intel Xeon)."]}